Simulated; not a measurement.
{"material": "amorphous B₂O₃ on GaSb", "family": "amorphous insulators on silicon, germanium and other cubic channels", "design": {"channel": "GaSb", "host": "B", "guest": "B", "share": 0.3, "nitrogen": 0}, "what": "band alignment of amorphous B₂O₃ and GaSb(001), as the mean of 10 stacks", "method": "A stack is periodic, with two abrupt interfaces on GaSb(001), and has no native oxide, interlayer, hydrogen or fixed charge. Both of the channel's faces end in Ga. The insulator has just enough extra anions to take the electrons of the faces' cut bonds. The insulator was melted and quenched between the faces by the learned potential PET-MAD, with every mass set to 25 u, under restraints that keep the channel whole, its back bonds free of anions, the anions apart and the film unpolarised. Then r²SCAN relaxed it for up to about eight steps at one k-point, with the channel's inner planes held, and lined up the two sides by the potentials at their atoms. The insulator's edges are medians over 6 cells of the glass alone, which PET-MAD quenched and r²SCAN relaxed. They are from PBE0 with 1/ε∞ of exact exchange, in one snapshot of PET-MAD's zero-point and 300 K vibrations. The channel's edges are HSE06's at r²SCAN's lattice, with the valence edge raised as spin–orbit coupling raises r²SCAN's. The code is our DFT code, but for the channel's lattice and spin–orbit shift and the glass's ε∞, which are VASP's. The optical permittivity is from r²SCAN in VASP.", "check_against_measurements": {"summary": "This method failed its check, against internal photoemission from one group on 12 channels and photoemission from seven groups on silicon. Between channels, a change in the insulator's conduction edge over the channel's valence edge was 0.68 eV off (root mean square), where 0.5 was allowed and predicting no change gives 0.70. A change of insulator was 0.69 eV off for electrons, against 0.64, and 0.87 for holes, against 0.92. Without silica, both were about twice as far off as predicting no change. Against internal photoemission, the conduction edges of insulators other than silica lay 0.5 eV too low on silicon, on average, and 0.5 eV too high on germanium. Barriers for holes were 0.7 eV too high on average, and Al₂O₃'s and HfO₂'s on silicon 0.9 to 2.3 eV too high. Nine of the alloy channels weren't compared, SiGe among them. The channel's gap, which the barrier for electrons subtracts, is unchecked, as are the density, the permittivity and the bonds.", "properties": {}}, "caveats": ["The potential feels no long-range field, and it sets where the ions near the interface end up, and so the interface's dipole. Melting eight pairs again in r²SCAN moved their mean barriers by up to 0.7 eV, and the standard errors leave that out.", "A stack has a gap if r²SCAN gives it over 0.3 eV at its one k-point. The others are averaged in, and the mean is unsound if they are the majority.", "By our own rule, a cell is partly crystallised if its cations' strongest Bragg peak is over half a perfect crystal's. Glassy ones have 0.15 to 0.4 of it, and some lie between.", "The hybrid's gaps of these glasses can miss those of real films by about 2 eV either way. Silica's is 9.9 eV against a measured 8.9 (Afanas'ev and Stesmans, 2000)."], "percent_of_stacks_with_a_gap": 80.0, "channel_gap_ev": 0.516, "values": {"electron_barrier_ev": 4.149, "hole_barrier_ev": 5.718, "insulator_gap_ev": 10.384, "density_g_cm3": 1.553, "optical_permittivity": 1.93}, "standard_errors_of_sampling": {"electron_barrier_ev": 0.317, "hole_barrier_ev": 0.341, "insulator_gap_ev": 0.211, "density_g_cm3": 0.052, "optical_permittivity": 0.038}, "standard_deviation_between_stacks_ev": 0.971, "with_the_glass_edges_from": {"r2scan": {"electron_barrier_ev": 3.054, "hole_barrier_ev": 3.03}, "hse06": {"electron_barrier_ev": 3.174, "hole_barrier_ev": 3.935}, "dielectric_dependent_pbe0_at_rest": {"electron_barrier_ev": 4.268, "hole_barrier_ev": 6.131}}, "partly_crystallised_but_counted_with_the_rest": {"stacks": "0 of 10", "cells_of_the_glass": "0 of 6"}, "definitions": "The barrier for holes is the channel's valence edge less the insulator's, and that for electrons is the insulator's conduction edge less the channel's. By our own rule, the glass's valence edge passes over one filled level for every 20 anions, which in oxides usually puts it 0.2 to 0.7 eV under the highest, and with nitrogen can put it further. Its conduction edge passes over up to as many empty levels that are spread over fewer than ten atoms.", "run_times": ["r²SCAN and HSE06 on the channel's crystal in our DFT code (8 atoms): 64 s on 16 vCPUs (AMD EPYC).", "melt, quench and vibrations of the glass with PET-MAD, 6 runs (130 atoms): 1,594 to 1,760 s each on 4 vCPUs (Intel Xeon).", "r²SCAN relaxation of the glass in our DFT code, 6 runs (130 atoms): 505 to 1,236 s each on 16 vCPUs (AMD EPYC, Intel Xeon).", "levels of the glass in our DFT code, once with HSE06 and twice with dielectric-dependent PBE0, 6 runs (130 atoms): 222 to 370 s each on 16 vCPUs (AMD EPYC, Intel Xeon).", "melt and quench of the insulator on the channel with PET-MAD, 10 runs (300 atoms): 920 to 3,719 s each on 16 vCPUs (AMD EPYC, Intel Xeon).", "r²SCAN relaxation of the stack in our DFT code, 10 runs (300 atoms): 306 to 922 s each on 16 vCPUs (AMD EPYC, Intel Xeon)."]}